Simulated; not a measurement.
{"formula": "Tl3CaCu2F9", "space_group": "C2", "property": "magnetic ground state among collinear orders", "method": {"name": "r²SCAN+U (U = 3 eV on Cu)", "program": "dft", "known_error": "It can choose the wrong order, or give one to a crystal that really has none, and on three antiferromagnets of divalent Cu in our tests, r²SCAN with a U made the strongest coupling 1.3 to 1.9 times the measured one. Its competing phases and elements may have used any of our builds. Put on one zero, their energies agreed within 0.13 meV per atom in nine of ten, but about one magnetic run in fifty ended in another state."}, "notes": ["The moments are spins alone, and a site's is that within a sphere whose radius is about 0.4 of its atom's shortest bond.", "A label such as F5 counts that element's sites, in the structure's order.", "The values with spin–orbit coupling rest on a further run, with no atom moved and the spins started along c. All the others leave it out.", "In our tests on five chlorides and bromides, the gap in r²SCAN with a U was up to 1.5 eV too narrow. We have tested no fluoride, whose gap may be several eV too narrow.", "Where Cu is beyond divalent, the gap and the moments can be false: r²SCAN with a U gave both to LaCuO₃, whose films are paramagnetic metals (Wang et al., arXiv:2504.07369, 2025).", "With a U, an order of the d orbitals can distort a crystal far more than it really does."], "caution": "Some of these results are doubtful; see the notes after them.", "values": {"magnetic_order": "antiferromagnetic", "kind_of_order_is_decided_in_this_method": true, "net_moment_μB_per_formula_unit": 0.0, "site_moments_μB": {"Cu": [0.8, -0.8], "F5": [0.05, -0.05], "F4": [0.04, -0.04], "F3": [0.04, -0.04]}, "with_spin_orbit": {"sizes_of_spin_moments_μB": {"Cu": 0.8}}, "without_it_on_the_same_k_points": {"sizes_of_spin_moments_μB": {"Cu": 0.8}}, "list_of_orders": [{"order": "the ground state's order (spins opposed in all of the Cu–Cu pairs at 4.02 Å, none at 4.33 Å, none at 6.02 Å and all at 6.04 Å)", "energy_meV_per_magnetic_atom": -10.4}, {"order": "spins opposed in all of the Cu–Cu pairs at 4.02 Å, none at 4.33 Å, all at 6.02 Å and none at 6.04 Å", "energy_meV_per_magnetic_atom": -10.4}, {"order": "spins opposed in all of the Cu–Cu pairs at 4.02 Å, all at 4.33 Å, all at 6.02 Å and all at 6.04 Å", "energy_meV_per_magnetic_atom": -8.0}, {"order": "spins opposed in all of the Cu–Cu pairs at 4.02 Å, all at 4.33 Å, none at 6.02 Å and none at 6.04 Å", "energy_meV_per_magnetic_atom": -7.9}, {"order": "parallel spins", "energy_meV_per_magnetic_atom": 0}]}, "structure": {"cell": {"a": 10.216, "b": 6.073, "c": 7.368, "beta": 92.49}, "sites": [["Tl", "2a", 0, 0, 0], ["Tl", "4c", 0.1675, 0.4718, 0.6831], ["Ca", "2b", 0, 0.9686, 0.5], ["Cu", "4c", 0.1603, 0.4876, 0.1645], ["F", "2a", 0, 0.5035, 0], ["F", "4c", 0.0746, 0.2286, 0.3237], ["F", "4c", 0.0872, 0.7121, 0.3138], ["F", "4c", 0.1814, 0.9884, 0.6802], ["F", "4c", 0.2363, 0.2803, 0.0068]], "relaxed_in": "r²SCAN+U (U = 3 eV on Cu)", "starting_structure": "a calculated one from the Alexandria database"}, "ground_state": {"method": "r²SCAN+U", "program": "dft", "energy_above_hull_meV_per_atom": 22}, "notes_on_the_results": {"notes": ["By their coarse meshes of k-points, the list's energies can be several meV off.", "The crystal's relaxation began in space group P-3m1 with 15 atoms in the primitive cell, and didn't keep that symmetry.", "Spins are opposed in all of the Cu–Cu pairs at 3.99 Å and in none at 4.34 Å. The spins form (100) layers 1.8 to 3.3 Å apart, two up and two down. The pairs that F bridges at over 140° are Cu–F–Cu at 3.99 Å (174°), all opposed; and Cu–F–Cu at 4.34 Å (173°), all parallel.", "This is the lowest state found from ten collinear starts. The list's distances and energies, per Cu, are from rougher runs with fewer k-points, on the structure relaxed from parallel spins. With the two compared states relaxed and with the full k-points, this state lies 11.0 meV per Cu below parallel spins. The list leaves out further states, from −0.1 up.", "The electrons with a U may settle in several states, and this is the lowest that a search found in this cell. The orbitals with a U have less symmetry than the starting structure, and the atoms were free to follow. A run that starts from free atoms' orbitals, with high parallel spins, ends instead in another insulating state. That lies 44 meV per atom above the lowest state that a search of the orbitals finds, with both on a starting guess that a learned potential had relaxed and DFT hadn't."]}}